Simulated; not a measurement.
{"formula": "CaCrGe2O6", "space_group": "P2_1/c", "property": "altermagnetism and spin splitting", "method": {"name": "r²SCAN+U (U = 1 eV on Cr)", "program": "dft", "known_error": "Its classing of a given order agreed with a second analysis for all 137 antiferromagnets in our tests, so it is as sure as the calculated order and structure."}, "notes": ["These values belong to the calculated collinear order, which may well not be the real one, and another order would have others.", "The remaining notes are on the crystal's structure and ground state.", "In our tests on oxides, the gap in r²SCAN with a U missed measured ones by 0.5 eV on average, and was about as often too wide as too narrow.", "r²SCAN+U can choose the wrong magnetic order, or give one to a crystal that really has none."], "values": {"is_altermagnet": false, "largest_spin_moment_within_a_sphere_μB": 3.06, "best_other_order_less_best_altermagnet_meV_per_magnetic_atom": -1.7}, "structure": {"cell": {"a": 10.253, "b": 9.303, "c": 5.219, "beta": 104.4}, "sites": [["Ca", "4e", 0.2152, 0.0502, 0.192], ["Cr", "4e", 0.2717, 0.6603, 0.249], ["Ge", "4e", 0.0092, 0.1481, 0.5989], ["Ge", "4e", 0.4491, 0.1508, 0.7906], ["O", "4e", 0.0631, 0.5231, 0.2371], ["O", "4e", 0.0993, 0.2513, 0.4099], ["O", "4e", 0.1574, 0.6773, 0.8733], ["O", "4e", 0.3473, 0.018, 0.6226], ["O", "4e", 0.3773, 0.6306, 0.6256], ["O", "4e", 0.3987, 0.1926, 0.088]], "relaxed_in": "r²SCAN+U (U = 1 eV on Cr)", "starting_structure": "a calculated one from the Materials Project"}, "ground_state": {"method": "r²SCAN+U", "program": "dft", "energy_above_hull_meV_per_atom": 133, "magnetic_order": "antiferromagnetic"}, "notes_on_the_results": {"notes": ["In the calculated order, spins are opposed in all of the Cr–Cr pairs at 3.10 Å. The real crystal's pattern can be another.", "It isn't an altermagnet, since an inversion takes one spin's atoms to the other's, which makes the two spins' bands the same at every k-point. Of the orders that were searched, the best altermagnet lies 1.7 meV per Cr higher. That compares the best order of each sort on the structure and k-points of the search's rougher runs, and so leaves out what each gains by relaxing. The two oppose about the same shares of the near pairs of spins, so a list of orders by those shares may show them as one."]}}